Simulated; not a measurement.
{"material": "amorphous Al₇₄Si₁₉B₇ oxynitride with 44% N", "family": "silicate glasses and oxynitrides", "design": {"base": "Al", "second": "Si", "second_percent": 19, "third": "B", "third_percent": 7, "fourth": null, "fourth_percent": 0, "nitrogen": 44}, "nominal_atomic_percent": {"Al": 32.07, "B": 3.03, "N": 24.93, "O": 31.73, "Si": 8.23}, "method": "One cell of this glass, which learned potentials quenched from the melt and DFT then relaxed. One cell's values scatter about the glass's. Springs kept the hot anions from pairing. So fast a quench leaves more disorder than a real glass has, and the composition may really crystallise or unmix. VASP then calculated the cells in r²SCAN+rVV10 at one k-point, without spin. A cell counts as relaxed if no force is over 0.15 eV/Å. A learned potential proposes how the ions follow a strain or a field, and directions in which it slides are pinned. That can leave one cell's modulus a fifth too high. The moduli are Voigt's averages, an upper bound. Neighbours are counted within 1.32 times the cation's usual distance to its three nearest anions, and their means are over the cations. The mean bond length averages each kind of bond's median. The formation energy is from the elements' crystals and molecules, whose runs had their own cutoff and k-meshes, with no correction. The electrons' responses are plain r²SCAN's. The spectrum is of independent electrons on a finer mesh, with the empty bands raised by HSE06's shift. Tauc's line is fitted where α is 30,000 to 200,000 per cm, and no gap is given where it ends well below the cells' lowest transitions. The index is at 633 nm, from ε∞ in a finite field, with that spectrum's dispersion.", "check_against_measurements": {"summary": "Against measurements on dense films and bulk glasses of oxides and oxynitrides, this method's mean error, and its root-mean-square error in a change, were: density 1% low and 5% (45 cases); Young's modulus 18% low and 21% (29 cases); index 1% high and 3% (34 cases); dielectric constant κ 3% low and 37% (76 cases); Tauc gap 13% low and 23% (31 cases, and 1 with no value). Over amorphous materials of all sorts, they were 1% high and 2% for 50 bond lengths, and 1% high and 13% for 53 coordination numbers. No formation energy or thermal conductivity was compared.", "properties": {"density": {"bar": "met", "least_change_taken_as_resolved": "12%"}, "Young's modulus": {"bar": "missed, with an error in a change of 21% (23% among films), against a bar of 11% and 64% for predicting no change", "least_change_taken_as_resolved": "26%"}, "refractive index": {"bar": "missed, with an error in a change of 4.1% among films, against a bar of 3.5% and 19% for predicting no change", "least_change_taken_as_resolved": "7%"}, "dielectric constant κ": {"bar": "missed, with an error in a change of 37% (45% among films), against a bar of 15% and 90% for predicting no change", "least_change_taken_as_resolved": "45%"}, "Tauc gap": {"bar": "missed, with an error in a change of 23%, against a bar of 9% and 39% for predicting no change", "least_change_taken_as_resolved": "26%"}, "mean bond length": {"bar": "missed, with an error in a change of 2.7% among films, against a bar of 2% and 22% for predicting no change", "least_change_taken_as_resolved": "4%"}, "mean coordination number": {"bar": "missed, with an error in a change of 13% (15% among films), against a bar of 10% and 69% for predicting no change", "least_change_taken_as_resolved": "17%"}}}, "atoms_in_the_cell": {"Al": 32, "B": 3, "N": 25, "O": 31, "Si": 8}, "density_g_per_cm3": 2.989, "youngs_modulus_gpa": 175.155, "mean_coordination": 4.209, "mean_bond_length_angstrom": 1.803, "formation_energy_ev_per_atom": -2.227, "static_dielectric_constant": 9.022, "refractive_index": 1.831, "tauc_gap_ev": 4.938, "bulk_modulus_gpa": 131.465, "shear_modulus_gpa": 68.53, "electronic_dielectric_constant": 3.276, "hse06_gap_between_levels_at_gamma_ev": 4.19, "failures": [], "structure_from_the_learned_potential": {"cubic_cell_side_angstrom": 10.299, "positions_angstrom": {"Al": [[4.966, 2.592, 6.411], [8.301, 6.457, 1.264], [2.203, 10.299, 4.954], [7.948, 9.726, 6.713], [4.503, 2.31, 3.579], [9.102, 0.608, 3.761], [2.837, 9.208, 9.978], [2.602, 8.441, 7.42], [2.179, 7.03, 4.741], [1.461, 2.658, 2.398], [4.834, 5.292, 9.43], [3.222, 4.894, 7.152], [6.223, 0.488, 8.477], [4.399, 8.415, 3.324], [6.166, 0.245, 4.324], [7.227, 1.382, 1.53], [8.936, 1.379, 9.114], [4.308, 4.681, 1.58], [8.993, 8.447, 9.942], [7.162, 8.59, 2.134], [7.833, 5.866, 8.979], [1.746, 6.309, 9.57], [2.365, 0.204, 2.046], [1.201, 3.438, 8.92], [6.447, 5.011, 6.791], [1.961, 2.973, 5.528], [4.269, 5.188, 4.49], [9.173, 6.461, 3.967], [9.08, 6.875, 6.911], [6.729, 7.1, 4.487], [4.314, 1.995, 9.832], [0.976, 7.561, 1.898]], "B": [[4.928, 7.622, 0.639], [0.756, 5.105, 7.288], [1.593, 4.757, 1.235]], "N": [[8.663, 2.09, 0.63], [0.695, 0.965, 1.95], [7.845, 1.18, 7.69], [6.072, 6.263, 8.428], [4.835, 6.229, 0.775], [1.91, 8.586, 5.765], [4.707, 1.512, 7.967], [3.552, 0.501, 0.578], [8.345, 4.97, 0.203], [1.635, 6.128, 1.028], [5.965, 8.736, 4.222], [1.606, 3.954, 7.086], [7.783, 0.606, 5.177], [7.728, 6.981, 2.897], [0.954, 3.203, 4.077], [0.726, 3.702, 0.724], [6.109, 0.868, 0.017], [6.546, 9.108, 7.792], [9.589, 10.143, 9.853], [8.322, 10.169, 2.177], [5.694, 1.074, 2.602], [9.405, 8.682, 6.395], [0.507, 7.434, 3.852], [5.209, 8.704, 1.639], [2.376, 1.303, 6.198]], "O": [[2.636, 4.15, 1.951], [2.028, 8.849, 1.256], [3.16, 5.506, 8.819], [4.675, 3.681, 0.071], [0.595, 5.266, 8.698], [6.672, 3.164, 6.172], [2.738, 9.985, 8.319], [0.307, 6.04, 6.443], [8.923, 7.252, 8.656], [7.448, 7.883, 0.416], [0.352, 10.208, 4.482], [3.629, 6.82, 3.616], [2.942, 1.749, 2.983], [4.578, 8.262, 9.669], [4.839, 4.22, 7.398], [3.761, 3.48, 5.217], [5.035, 1.384, 5.065], [2.511, 2.211, 8.969], [5.781, 5.762, 5.251], [1.899, 7.913, 8.969], [3.075, 9.616, 3.54], [9.805, 2.929, 8.929], [8.171, 6.743, 5.398], [9.145, 4.79, 3.7], [4.186, 7.804, 7.184], [4.906, 4.082, 3.124], [9.219, 2.918, 5.805], [9.748, 7.591, 1.045], [8.771, 2.282, 3.345], [8.132, 5.2, 7.377], [2.994, 5.804, 5.685]], "Si": [[9.613, 0.579, 1.109], [9.362, 3.612, 0.212], [7.906, 2.051, 6.194], [5.097, 0.126, 1.202], [5.465, 7.87, 8.175], [9.608, 3.367, 4.236], [0.258, 8.706, 5.218], [3.017, 1.178, 7.731]]}}, "structure_relaxed_by_dft": {"cubic_cell_side_angstrom": 10.3, "positions_angstrom": {"Al": [[4.964, 2.595, 6.418], [8.301, 6.462, 1.274], [2.209, 0.023, 4.929], [7.956, 9.732, 6.717], [4.5, 2.306, 3.59], [9.093, 0.616, 3.772], [2.844, 9.203, 9.975], [2.591, 8.447, 7.418], [2.182, 7.036, 4.736], [1.465, 2.646, 2.399], [4.828, 5.29, 9.419], [3.214, 4.897, 7.154], [6.225, 0.489, 8.484], [4.403, 8.407, 3.315], [6.167, 0.243, 4.329], [7.229, 1.391, 1.543], [8.941, 1.378, 9.121], [4.326, 4.679, 1.577], [8.996, 8.44, 9.947], [7.154, 8.598, 2.152], [7.829, 5.873, 8.975], [1.739, 6.31, 9.577], [2.367, 0.193, 2.04], [1.197, 3.436, 8.926], [6.445, 5.014, 6.792], [1.961, 2.977, 5.523], [4.265, 5.183, 4.489], [9.167, 6.468, 3.97], [9.084, 6.878, 6.911], [6.727, 7.094, 4.494], [4.322, 1.995, 9.834], [0.985, 7.548, 1.895]], "B": [[4.946, 7.619, 0.636], [0.744, 5.094, 7.296], [1.596, 4.738, 1.241]], "N": [[8.659, 2.083, 0.626], [0.707, 0.967, 1.939], [7.846, 1.186, 7.694], [6.064, 6.268, 8.413], [4.853, 6.228, 0.774], [1.91, 8.601, 5.755], [4.703, 1.509, 7.97], [3.553, 0.502, 0.577], [8.334, 4.974, 0.203], [1.657, 6.109, 1.047], [5.978, 8.734, 4.205], [1.602, 3.951, 7.084], [7.785, 0.613, 5.184], [7.723, 6.99, 2.906], [0.955, 3.21, 4.071], [0.707, 3.695, 0.748], [6.113, 0.875, 0.019], [6.548, 9.113, 7.786], [9.589, 10.137, 9.855], [8.322, 10.174, 2.187], [5.694, 1.075, 2.605], [9.41, 8.688, 6.388], [0.504, 7.444, 3.851], [5.219, 8.708, 1.633], [2.367, 1.307, 6.205]], "O": [[2.657, 4.103, 1.916], [2.037, 8.839, 1.251], [3.153, 5.513, 8.818], [4.689, 3.685, 0.059], [0.595, 5.257, 8.713], [6.666, 3.17, 6.179], [2.732, 9.986, 8.324], [0.307, 6.045, 6.457], [8.917, 7.258, 8.651], [7.452, 7.886, 0.428], [0.35, 10.223, 4.475], [3.634, 6.815, 3.613], [2.931, 1.72, 3.025], [4.579, 8.262, 9.661], [4.832, 4.222, 7.405], [3.759, 3.479, 5.219], [5.046, 1.385, 5.074], [2.508, 2.219, 8.974], [5.775, 5.759, 5.254], [1.894, 7.911, 8.969], [3.084, 9.599, 3.532], [9.799, 2.933, 8.932], [8.166, 6.736, 5.408], [9.153, 4.802, 3.68], [4.183, 7.826, 7.173], [4.909, 4.072, 3.128], [9.215, 2.934, 5.8], [9.759, 7.573, 1.042], [8.767, 2.29, 3.344], [8.128, 5.19, 7.384], [2.986, 5.804, 5.683]], "Si": [[9.62, 0.57, 1.11], [9.351, 3.614, 0.218], [7.905, 2.06, 6.199], [5.099, 0.132, 1.2], [5.462, 7.875, 8.167], [9.609, 3.377, 4.229], [0.261, 8.713, 5.208], [3.011, 1.178, 7.737]]}}, "run_times": ["melt and quench on the learned potential PET-MAD-S 1.6 (with VASP's single points, to correct its pressure), 6 runs (97 to 99 atoms): 5,435 to 9,953 s each on 4 vCPUs (AMD EPYC).", "r²SCAN+rVV10 relaxation in VASP, 6 runs (97 to 99 atoms): 179 to 467 s each on 16 vCPUs (AMD EPYC, Intel Xeon).", "r²SCAN response to a field in VASP, 4 runs (97 to 99 atoms): 398 to 755 s each on 16 vCPUs (AMD EPYC, Intel Xeon).", "r²SCAN+rVV10 force constants in VASP, 4 runs (97 to 99 atoms): 322 to 614 s each on 16 vCPUs (AMD EPYC, Intel Xeon).", "r²SCAN+rVV10 elastic constants in VASP, 5 runs (97 to 99 atoms): 405 to 591 s each on 16 vCPUs (AMD EPYC, Intel Xeon).", "HSE06 levels in VASP, 4 runs (97 to 99 atoms): 66 to 97 s each on 16 vCPUs (AMD EPYC, Intel Xeon).", "r²SCAN optical spectrum in VASP, 4 runs (97 to 99 atoms): 244 to 418 s each on 16 vCPUs (AMD EPYC, Intel Xeon).", "r²SCAN+rVV10 elastic constants in VASP, with no result: 566 s on 16 vCPUs (AMD EPYC)."]}